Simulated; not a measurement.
{"material": "Ba₀.₅Sr₀.₅TiO₃/BaHf₀.₂₅Ti₀.₇₅O₃ on Ba₀.₅Sr₀.₅TiO₃(001)", "family": "junctions of perovskite oxides", "design": {"substrate": "Ba0.5Sr0.5TiO3", "face": "001", "first": "Ba0.5Sr0.5TiO3", "second": "BaHf0.25Ti0.75O3"}, "junction": "Ba₀.₅Sr₀.₅TiO₃/BaHf₀.₂₅Ti₀.₇₅O₃ on Ba₀.₅Sr₀.₅TiO₃(001)", "structure": "perovskite", "substrate": "Ba₀.₅Sr₀.₅TiO₃", "face": "(001)", "method": {"program": "dft", "version": "0.2.0 for most permittivities and relaxations of superlattices", "settings": "PAW at 520 eV. Each layer is relaxed in r²SCAN as a strained bulk crystal. Its band edges are those of a dielectric-dependent hybrid, which is PBE0 with its share of exact exchange set once to the inverse of the layer's electronic permittivity in r²SCAN. r²SCAN adds the shifts from a finer k-mesh and from spin–orbit coupling. The potentials at the atoms of an r²SCAN superlattice line up the two layers, whose middles are held while the interfaces relax, and the barriers are the mean of its two interfaces'."}, "check_against_measurements": {"summary": "The barrier for holes was compared with five measured junctions (Schafranek et al., 2011; Treske et al., 2015; Baniecki et al., 2017; Kim et al., 2019; Hoffmann et al., 2026), which are too few for a verdict. Two of the five are photoemission values that their authors think 0.3 and 0.4 eV too small, and two more junctions were left out since laboratories disagree. Its mean error was 0.58 eV in a value, more than the measured values' mean size of 0.34 eV, and 0.43 eV in a change between two junctions, which beats predicting no change (0.73 eV) only through one of the five. Two barriers calculated as 1.1 eV were measured as 0.16 and 0.30 eV, and one calculated as −0.54 eV as 0.15 eV. HSE06, which hadn't been chosen beforehand, did better on the same five, with 0.37 eV in a value and 0.16 eV in a change. The barrier for electrons did worse than predicting no change, with a mean error of 1.2 eV on six junctions, whose values were derived from valence offsets and gaps, or from tunnelling fits that their authors call underestimates (Kim et al., 2017 and 2019; Cho et al., 2021). Alloys and the gaps are unchecked.", "properties": {"barrier for holes": {"bar": "missed, with too few cases, an error in a change of 0.43 eV, against a bar of 0.35 and 0.73 for predicting no change, and an error in a value of 0.58 eV, against a bar of 0.17", "least_change_taken_as_resolved": "0.75 eV"}}, "failed": {"barrier for electrons": "an error in a change of 0.83 eV, against a bar of 0.13 and 0.27 for predicting no change"}}, "warnings": "An alloy is one small ordered cell, the interfaces are undoped, and the atoms don't vibrate. Whether a layer could be grown, or would relax its strain, separate or take another structure, is untested. Each bulk layer keeps a centre of inversion, so a ferroelectric is calculated unpolarised. The superlattice's free planes can polarise. In five junctions with a titanate, barring their moves in the plane changed the r²SCAN line-up by up to 0.05 eV. Relaxed in the DFT code's r²SCAN, eleven alloys' lattice constants lay from 0.1% below to 0.8% above the interpolated ones, so an alloy's strains can be out by that much. Two B cations in equal amounts are in rock-salt order, whose gap may be far from a random alloy's. The layers share an AO plane at one interface and a BO₂ plane at the other, and the barriers are the mean of the two. Those planes leave no charge even where the cations' valences differ, so any electron gas is left out.", "definitions": "The barrier for electrons is the second layer's conduction edge less the first's, and that for holes is the first's valence edge less the second's. Of the four methods, the last is the result, and the only one that the check against measurements speaks of. The substrate only sets the lattice in the plane. Strain is positive under tension, against a lattice that in an alloy is interpolated linearly between calculated ones.", "barriers_from_the_first_layer_into_the_second_eV": {"r²SCAN": {"electrons": -0.131, "holes": 0.205}, "HSE06": {"electrons": -0.143, "holes": 0.229}, "dielectric-dependent hybrid": {"electrons": -0.102, "holes": 0.285}, "that hybrid with spin–orbit coupling": {"electrons": -0.093, "holes": 0.291}}, "calculated_alignment": "between straddling and staggered, as one barrier is under 0.1 eV", "layers": [{"material": "Ba₀.₅Sr₀.₅TiO₃", "is_an_ordered_model_of_an_alloy": true, "strains_along_the_cell_vectors_in_the_plane_percent": [0.0, 0.0], "principal_strains_in_the_plane_percent": [-0.0, -0.0], "strain_along_the_growth_percent": -0.02, "mean_bonds_A": {"Ti–O": 1.975}, "mean_B_O_B_angles_degrees": {"in the plane": 178.2, "across the plane": 180.0}, "electronic_permittivity_r2scan": 5.85, "share_of_exact_exchange": 0.171, "orbitals_of_the_edges_r2scan": {"valence": {"O 2p": 0.999}, "conduction": {"Ti 3d": 0.999}}, "gap_eV": {"r²SCAN": 2.213, "HSE06": 3.275, "dielectric-dependent hybrid": 3.302, "that hybrid with spin–orbit coupling": 3.286}, "structure_before_relaxing_A": {"symbols": ["O", "O", "O", "O", "O", "O", "O", "O", "O", "O", "O", "O", "Ti", "Ti", "Ti", "Ti", "Ba", "Sr", "Ba", "Sr"], "cell": [[5.586, 0.0, 0.0], [0.0, 5.586, 0.0], [0.0, 0.0, 7.9]], "positions": [[1.25685, 1.53615, -0.197495], [4.04985, 1.25685, 0.197495], [1.53615, 4.32915, -0.197495], [4.32915, 4.04985, 0.197495], [0.279307, 0.0, 1.975], [2.513693, 2.793, 1.975], [1.25685, 1.53615, 4.147495], [4.04985, 1.25685, 3.752505], [1.53615, 4.32915, 4.147495], [4.32915, 4.04985, 3.752505], [-0.279307, 0.0, 5.925], [3.072307, 2.793, 5.925], [0.0, 0.0, 0.0], [2.793, 2.793, 0.0], [0.0, 0.0, 3.95], [2.793, 2.793, 3.95], [2.793, 0.0, 1.975], [0.0, 2.793, 1.975], [2.793, 0.0, 5.925], [0.0, 2.793, 5.925]]}, "structure_after_relaxing_A": {"symbols": ["O", "O", "O", "O", "O", "O", "O", "O", "O", "O", "O", "O", "Ti", "Ti", "Ti", "Ti", "Ba", "Sr", "Ba", "Sr"], "cell": [[5.586, 0.0, 0.0], [0.0, 5.586, 0.0], [0.0, 0.0, 7.898296]], "positions": [[1.375028, 1.418006, 7.898141], [4.211375, 1.418339, 0.000289], [1.374625, 4.167661, 7.898007], [4.210972, 4.167994, 0.000155], [0.000126, -0.000227, 1.974574], [2.79262, 2.793185, 1.974574], [1.375028, 1.418006, 3.949303], [4.211375, 1.418339, 3.948859], [1.374625, 4.167661, 3.949437], [4.210972, 4.167994, 3.948993], [5.585874, 0.000227, 5.923722], [2.79338, 2.792815, 5.923722], [-0.0, -0.0, 0.0], [2.793, 2.793, 0.0], [-0.0, -0.0, 3.949148], [2.793, 2.793, 3.949148], [2.792958, -7.7e-05, 1.974574], [1.8e-05, 2.792976, 1.974574], [2.793042, 7.7e-05, 5.923722], [-1.8e-05, 2.793024, 5.923722]]}}, {"material": "BaHf₀.₂₅Ti₀.₇₅O₃", "is_an_ordered_model_of_an_alloy": true, "strains_along_the_cell_vectors_in_the_plane_percent": [-2.22, -2.22], "principal_strains_in_the_plane_percent": [-2.22, -2.22], "strain_along_the_growth_percent": 1.62, "mean_bonds_A": {"Hf–O": 2.061, "Ti–O": 1.981}, "mean_B_O_B_angles_degrees": {"in the plane": 180.0, "across the plane": 180.0}, "electronic_permittivity_r2scan": 5.48, "share_of_exact_exchange": 0.182, "orbitals_of_the_edges_r2scan": {"valence": {"O 2p": 1.0}, "conduction": {"Ti 3d": 0.998}}, "gap_eV": {"r²SCAN": 2.287, "HSE06": 3.361, "dielectric-dependent hybrid": 3.485, "that hybrid with spin–orbit coupling": 3.484}, "structure_before_relaxing_A": {"symbols": ["O", "O", "O", "O", "O", "O", "O", "O", "O", "O", "O", "O", "Hf", "Ti", "Ti", "Ti", "Ba", "Ba", "Ba", "Ba"], "cell": [[5.586, 0.0, 0.0], [0.0, 5.586, 0.0], [0.0, 0.0, 8.189725]], "positions": [[1.25685, 1.53615, -0.204728], [4.04985, 1.25685, 0.204728], [1.53615, 4.32915, -0.204728], [4.32915, 4.04985, 0.204728], [0.279321, 0.0, 2.047431], [2.513679, 2.793, 2.047431], [1.25685, 1.53615, 4.299591], [4.04985, 1.25685, 3.890135], [1.53615, 4.32915, 4.299591], [4.32915, 4.04985, 3.890135], [-0.279321, 0.0, 6.142294], [3.072321, 2.793, 6.142294], [0.0, 0.0, 0.0], [2.793, 2.793, 0.0], [0.0, 0.0, 4.094863], [2.793, 2.793, 4.094863], [2.793, 0.0, 2.047431], [0.0, 2.793, 2.047431], [2.793, 0.0, 6.142294], [0.0, 2.793, 6.142294]]}, "structure_after_relaxing_A": {"symbols": ["O", "O", "O", "O", "O", "O", "O", "O", "O", "O", "O", "O", "Hf", "Ti", "Ti", "Ti", "Ba", "Ba", "Ba", "Ba"], "cell": [[5.586, 0.0, 0.0], [-0.0, 5.586, 0.0], [-4e-06, 6e-06, 8.210718]], "positions": [[1.439374, 1.439427, 8.210712], [4.146575, 1.439374, 3e-06], [1.439421, 4.146631, 8.210715], [4.146622, 4.146578, 6e-06], [4e-06, -0.0, 2.112495], [2.792997, 2.792996, 2.089337], [1.395125, 1.395129, 4.105361], [4.190873, 1.395131, 4.10536], [1.395123, 4.190875, 4.105358], [4.190872, 4.190877, 4.105357], [5.585992, 6e-06, 6.098223], [2.792999, 2.79301, 6.121381], [0.0, 0.0, -0.0], [2.793, 2.793, -0.0], [-2e-06, 3e-06, 4.105359], [2.792998, 2.793003, 4.105359], [2.793002, -3e-06, 2.09411], [-1e-06, 2.792997, 2.094107], [2.792994, 9e-06, 6.116608], [-3e-06, 2.793008, 6.116611]]}}], "superlattice": {"thicknesses_A": {"Ba₀.₅Sr₀.₅TiO₃": 21.7, "BaHf₀.₂₅Ti₀.₇₅O₃": 26.7}, "atoms_held": [1, 3, 6, 8, 11, 14, 17, 20, 23, 26, 29, 31, 34, 36, 39, 42, 45, 48, 51, 53, 56, 59, 63, 66, 70, 73, 76, 79, 82, 85, 89, 92, 95, 98, 102, 105, 108, 111, 115, 118], "structure_before_relaxing_A": {"symbols": ["O", "O", "O", "O", "O", "O", "O", "O", "O", "O", "O", "O", "O", "O", "O", "O", "O", "O", "O", "O", "O", "O", "O", "O", "O", "O", "O", "O", "O", "O", "O", "O", "O", "Ti", "Ti", "Ti", "Ti", "Ti", "Ti", "Ti", "Ti", "Ti", "Ti", "Ti", "Ba", "Ba", "Ba", "Sr", "Sr", "Sr", "Ba", "Ba", "Sr", "Sr", "Sr", "O", "O", "O", "O", "O", "O", "O", "O", "O", "O", "O", "O", "O", "O", "O", "O", "O", "O", "O", "O", "O", "O", "O", "O", "O", "O", "O", "O", "O", "O", "O", "O", "O", "O", "O", "O", "O", "O", "O", "Hf", "Hf", "Hf", "Ti", "Ti", "Ti", "Ti", "Ti", "Ti", "Ti", "Ti", "Ti", "Ti", "Ba", "Ba", "Ba", "Ba", "Ba", "Ba", "Ba", "Ba", "Ba", "Ba", "Ba", "Ba", "Ba"], "cell": [[5.586, 0.0, 0.0], [0.0, 5.586, 0.0], [-1.3e-05, 2e-05, 48.405148]], "positions": [[1.375015, 1.418026, 48.404992], [1.375028, 1.418006, 7.898141], [1.375028, 1.418006, 15.796437], [4.211375, 1.418339, 7.898585], [4.211375, 1.418339, 15.796881], [1.374612, 4.16768, 48.404858], [1.374625, 4.167661, 7.898007], [1.374625, 4.167661, 15.796303], [4.210972, 4.167994, 7.898451], [4.210972, 4.167994, 15.796747], [0.000126, 5.585773, 1.974574], [0.000126, 5.585773, 9.87287], [0.000126, 5.585773, 17.771166], [2.79262, 2.793185, 1.974574], [2.79262, 2.793185, 9.87287], [2.79262, 2.793185, 17.771166], [1.375028, 1.418006, 3.949303], [1.375028, 1.418006, 11.847599], [1.375028, 1.418006, 19.745895], [4.211375, 1.418339, 3.948859], [4.211375, 1.418339, 11.847155], [4.211375, 1.418339, 19.745451], [1.374625, 4.167661, 3.949437], [1.374625, 4.167661, 11.847733], [1.374625, 4.167661, 19.746029], [4.210972, 4.167994, 3.948993], [4.210972, 4.167994, 11.847289], [4.210972, 4.167994, 19.745585], [5.585874, 0.000227, 5.923722], [5.585874, 0.000227, 13.822018], [2.79338, 2.792815, 5.923722], [2.79338, 2.792815, 13.822018], [2.79338, 2.792815, 21.720314], [0.0, 0.0, -0.0], [0.0, 5.586, 7.898296], [0.0, 5.586, 15.796592], [2.793, 2.793, 7.898296], [2.793, 2.793, 15.796592], [0.0, 5.586, 3.949148], [0.0, 5.586, 11.847444], [0.0, 5.586, 19.74574], [2.793, 2.793, 3.949148], [2.793, 2.793, 11.847444], [2.793, 2.793, 19.74574], [2.792958, 5.585923, 1.974574], [2.792958, 5.585923, 9.87287], [2.792958, 5.585923, 17.771166], [1.8e-05, 2.792976, 1.974574], [1.8e-05, 2.792976, 9.87287], [1.8e-05, 2.792976, 17.771166], [2.793042, 7.7e-05, 5.923722], [2.793042, 7.7e-05, 13.822018], [5.585982, 2.793024, 5.923722], [5.585982, 2.793024, 13.822018], [5.585982, 2.793024, 21.720314], [1.439377, 1.439423, 23.772988], [1.439373, 1.439429, 31.983706], [1.439369, 1.439435, 40.194424], [4.146574, 1.439376, 23.772996], [4.14657, 1.439382, 31.983714], [4.146566, 1.439388, 40.194433], [4.146575, 1.439374, 3e-06], [1.439424, 4.146627, 23.772991], [1.43942, 4.146633, 31.983709], [1.439416, 4.146639, 40.194427], [4.146621, 4.14658, 23.773], [4.146617, 4.146586, 31.983718], [4.146613, 4.146592, 40.194436], [4.146622, 4.146578, 6e-06], [3e-06, 5.586002, 25.885488], [-1e-06, 5.586008, 34.096206], [-5e-06, 5.586014, 42.306924], [2.792996, 2.792998, 25.862331], [2.792992, 2.793004, 34.073048], [2.792988, 2.79301, 42.283766], [1.395124, 1.395131, 27.878354], [1.39512, 1.395137, 36.089072], [1.395116, 1.395143, 44.29979], [4.190872, 1.395133, 27.878354], [4.190868, 1.395139, 36.089072], [4.190864, 1.395145, 44.29979], [1.395122, 4.190877, 27.878352], [1.395118, 4.190883, 36.08907], [1.395114, 4.190889, 44.299788], [4.190871, 4.190879, 27.878351], [4.190867, 4.190885, 36.089068], [4.190863, 4.190891, 44.299786], [-5e-06, 5.586002, 21.660499], [5.585991, 5.586008, 29.871217], [5.585987, 5.586014, 38.081934], [5.585983, 2e-05, 46.292652], [2.792998, 2.793012, 29.894374], [2.792994, 2.793018, 38.105092], [2.79299, 2.793024, 46.315811], [-1e-06, 5.586002, 23.772994], [-5e-06, 5.586008, 31.983712], [-9e-06, 5.586014, 40.19443], [2.792999, 2.793002, 23.772994], [2.792995, 2.793008, 31.983712], [2.792991, 2.793014, 40.19443], [2.793, 2.793, 0.0], [-3e-06, 5.586005, 27.878353], [-7e-06, 5.586011, 36.089071], [-1.1e-05, 5.586017, 44.299789], [2.792997, 2.793005, 27.878353], [2.792993, 2.793011, 36.089071], [2.792989, 2.793017, 44.299789], [2.793001, 5.585999, 25.867104], [2.792997, 5.586005, 34.077822], [2.792993, 5.586011, 42.28854], [-2e-06, 2.792999, 25.867101], [-6e-06, 2.793005, 34.077818], [-1e-05, 2.793011, 42.288537], [2.792997, 5.586005, 21.678884], [2.792993, 5.586011, 29.889602], [2.792989, 1.7e-05, 38.10032], [2.792985, 2.3e-05, 46.311038], [-4e-06, 2.79301, 29.889605], [-8e-06, 2.793016, 38.100323], [-1.2e-05, 2.793022, 46.311041]]}, "structure_after_relaxing_A": {"symbols": ["O", "O", "O", "O", "O", "O", "O", "O", "O", "O", "O", "O", "O", "O", "O", "O", "O", "O", "O", "O", "O", "O", "O", "O", "O", "O", "O", "O", "O", "O", "O", "O", "O", "Ti", "Ti", "Ti", "Ti", "Ti", "Ti", "Ti", "Ti", "Ti", "Ti", "Ti", "Ba", "Ba", "Ba", "Sr", "Sr", "Sr", "Ba", "Ba", "Sr", "Sr", "Sr", "O", "O", "O", "O", "O", "O", "O", "O", "O", "O", "O", "O", "O", "O", "O", "O", "O", "O", "O", "O", "O", "O", "O", "O", "O", "O", "O", "O", "O", "O", "O", "O", "O", "O", "O", "O", "O", "O", "O", "Hf", "Hf", "Hf", "Ti", "Ti", "Ti", "Ti", "Ti", "Ti", "Ti", "Ti", "Ti", "Ti", "Ba", "Ba", "Ba", "Ba", "Ba", "Ba", "Ba", "Ba", "Ba", "Ba", "Ba", "Ba", "Ba"], "cell": [[5.586, 0.0, 0.0], [0.0, 5.586, 0.0], [-1.3e-05, 2e-05, 48.405148]], "positions": [[1.346514, 1.396279, 48.405292], [1.375028, 1.418006, 7.898141], [1.379478, 1.418555, 15.797246], [4.211375, 1.418339, 7.898585], [4.218575, 1.415634, 15.797423], [1.346111, 4.189427, 48.405158], [1.374625, 4.167661, 7.898007], [1.379075, 4.167112, 15.797112], [4.210972, 4.167994, 7.898451], [4.218172, 4.170699, 15.797289], [-0.006613, 5.585773, 1.953478], [0.000126, 5.585773, 9.87287], [0.000333, 5.585773, 17.77225], [2.779985, 2.793185, 1.994485], [2.79262, 2.793185, 9.87287], [2.793851, 2.793185, 17.770032], [1.370978, 1.412679, 3.949874], [1.375028, 1.418006, 11.847599], [1.371389, 1.41843, 19.748057], [4.218111, 1.415005, 3.948584], [4.211375, 1.418339, 11.847155], [4.20748, 1.420542, 19.747982], [1.370575, 4.172988, 3.950008], [1.374625, 4.167661, 11.847733], [1.370986, 4.167237, 19.748191], [4.217708, 4.171328, 3.948718], [4.210972, 4.167994, 11.847289], [4.207077, 4.165791, 19.748116], [5.585291, 0.000227, 5.92183], [5.585874, 0.000227, 13.822018], [2.793046, 2.792815, 5.933743], [2.79338, 2.792815, 13.822018], [2.791932, 2.792815, 21.733454], [0.059491, 0.0, 0.048154], [-0.0, 5.586, 7.898296], [-0.013863, 5.586, 15.782937], [2.793, 2.793, 7.898296], [2.777756, 2.793, 15.801916], [0.000632, 5.586, 3.976623], [-0.0, 5.586, 11.847444], [0.008022, 5.586, 19.724127], [2.793624, 2.793, 3.914685], [2.793, 2.793, 11.847444], [2.801684, 2.793, 19.76701], [2.803434, 5.585923, 1.969628], [2.792958, 5.585923, 9.87287], [2.792181, 5.585923, 17.767564], [0.016484, 2.792976, 1.97996], [1.8e-05, 2.792976, 9.87287], [-0.001992, 2.792976, 17.760303], [2.792468, 7.7e-05, 5.922301], [2.793042, 7.7e-05, 13.822018], [5.584736, 2.793024, 5.923425], [5.585982, 2.793024, 13.822018], [5.587684, 2.793024, 21.680736], [1.430194, 1.448135, 23.761088], [1.439373, 1.439429, 31.983706], [1.444599, 1.444314, 40.187861], [4.155207, 1.448178, 23.761384], [4.14657, 1.439382, 31.983714], [4.142258, 1.444199, 40.188236], [4.170753, 1.408222, -0.004166], [1.430241, 4.137915, 23.761091], [1.43942, 4.146633, 31.983709], [1.444646, 4.14176, 40.187864], [4.155254, 4.137778, 23.761388], [4.146617, 4.146586, 31.983718], [4.142305, 4.141781, 40.188239], [4.1708, 4.17773, -0.004163], [-0.011941, 5.586002, 25.890126], [-1e-06, 5.586008, 34.096206], [0.0097, 5.586014, 42.296319], [2.784171, 2.792998, 25.866284], [2.792992, 2.793004, 34.073048], [2.800979, 2.79301, 42.338746], [1.356668, 1.386517, 27.87977], [1.39512, 1.395137, 36.089072], [1.436088, 1.40458, 44.325773], [4.150494, 1.403841, 27.879727], [4.190868, 1.395139, 36.089072], [4.223457, 1.391649, 44.326834], [1.356666, 4.199491, 27.879768], [1.395118, 4.190883, 36.08907], [1.436086, 4.181452, 44.325771], [4.150493, 4.182171, 27.879724], [4.190867, 4.190885, 36.089068], [4.223456, 4.194387, 44.32683], [-0.001913, 5.586002, 21.696777], [5.574377, 5.586008, 29.874909], [5.585987, 5.586014, 38.081934], [5.590151, 2e-05, 46.312129], [2.784683, 2.793012, 29.906033], [2.792994, 2.793018, 38.105092], [2.792158, 2.793024, 46.420997], [0.001317, 5.586002, 23.772117], [-5e-06, 5.586008, 31.983712], [-0.000481, 5.586014, 40.234681], [2.794506, 2.793002, 23.767121], [2.792995, 2.793008, 31.983712], [2.791941, 2.793014, 40.106329], [2.85948, 2.793, -0.077737], [0.068899, 5.586005, 27.87816], [-7e-06, 5.586011, 36.089071], [-0.055708, 5.586017, 44.401111], [2.861715, 2.793005, 27.873877], [2.792993, 2.793011, 36.089071], [2.739305, 2.793017, 44.233992], [2.803859, 5.585999, 25.864713], [2.792997, 5.586005, 34.077822], [2.786252, 5.586011, 42.313246], [0.011563, 2.792999, 25.857749], [-6e-06, 2.793005, 34.077818], [-0.01166, 2.793011, 42.313622], [2.793646, 5.586005, 21.719094], [2.80338, 5.586011, 29.893933], [2.792989, 1.7e-05, 38.10032], [2.792822, 2.3e-05, 46.363309], [0.011459, 2.79301, 29.893044], [-8e-06, 2.793016, 38.100323], [0.008844, 2.793022, 46.367149]]}}, "run_times": ["r²SCAN relaxation of a strained layer in the DFT code, 4 runs (20 atoms): 30 to 87 s each on 16 vCPUs (AMD EPYC, Intel Xeon).", "r²SCAN bands and permittivity of a strained layer in the DFT code, 2 runs (20 atoms): 41 to 57 s each on 16 vCPUs (AMD EPYC).", "r²SCAN, HSE06, dielectric-dependent hybrid and spin–orbit levels of a strained layer in the DFT code, 2 runs (20 atoms): 173 to 180 s each on 16 vCPUs (AMD EPYC).", "r²SCAN relaxation of the superlattice (120 atoms): 241 s on 16 vCPUs (AMD EPYC)."]}